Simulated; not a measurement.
{"series": "A free film of monoclinic (P2₁/c) HfO2 with (010) faces, 6 layers of cations thick, at its crystal's own lattice, with n × (H2O taken up) on each face of the cell", "what_changes": "the number n", "about": "These values are gathered from the members' own records, and the series may have further members that aren't given here. A pair of members is compared in the methods that have both. The methods disagree on it if two put it in opposite orders, each by more than any stated margin, and it's otherwise too close to tell if one is within that margin. Signs are counted likewise. A percentage is null where the mean size is within the margin. Agreement between methods doesn't show that they're right.", "quantities": [{"quantity": "the mean surface energy of its two faces, against free H2O at 0 K, in J/m²", "methods_and_checks": ["Single points, in VASP unless another code is named, on r²SCAN+rVV10 structures that the learned potential PET-MAD searched, at 0 K with static nuclei. One-shot HSE06 is HSE06's energy and levels on r²SCAN+rVV10's orbitals, without self-consistency. r²SCAN+rVV10's adsorption energies of water, with no vibrations, against 10 heats measured on oxides' powders: 39% off on average (our mark is 25%), and 10 are too large in size; the changes between them are 59% off (mark 50%), and 26 of 33 go the right way. This missed our marks. r²SCAN+rVV10's adsorption energies of water and ammonia, with no vibrations, against 6 from thermal desorption off single faces of TiO2 and MgO: 24% off on average (our mark is 25%), and 5 are too large in size; the changes between them are 40% off (mark 50%), and 6 of 6 go the right way. This met our marks. r²SCAN+rVV10's surface energies with water, against 7 measured on powders: 62% off on average (our mark is 25%), and 0 are too large in size; the changes between them are 92% off (mark 50%), and 13 of 17 go the right way. This missed our marks. A search with twice the effort, from another seed, found a lower form, by over 0.02 J/m², in 3 of 34 films with an ending or moved ions that keep their phase. The largest gain was 0.09 J/m², or 8% of their mean surface energy. The records give the forms so found, but a film with no such start may have missed as much."], "members": [{"member": "n = 1", "r²SCAN+rVV10": 0.833, "r²SCAN": 0.685, "PBEsol": 0.623, "LDA": 0.597, "one-shot HSE06": 0.669, "HSE06": 0.665}, {"member": "n = 2", "r²SCAN+rVV10": -0.177, "r²SCAN": -0.22, "PBEsol": -0.252, "LDA": -0.559, "one-shot HSE06": -0.108, "HSE06": -0.113}, {"member": "n = 3", "note": "Some of its molecules are on no cation, and its levels depend on how those are turned, so they aren't compared.", "r²SCAN+rVV10": -0.618, "r²SCAN": -0.596, "PBEsol": -0.644, "LDA": -1.125, "one-shot HSE06": -0.41, "HSE06": -0.418}, {"member": "n = 4", "note": "Some of its molecules are on no cation, and its levels depend on how those are turned, so they aren't compared.", "r²SCAN+rVV10": -1.088, "r²SCAN": -1.014, "PBEsol": -1.142, "LDA": -1.79, "one-shot HSE06": -0.79, "HSE06": -0.804}], "agreement": {"margin": 0.02, "all methods": {"on_each_member's_sign": {"agree": 4, "disagree": 0}, "on_each_pair's_order": {"agree": 6, "disagree": 0}}, "r²SCAN against r²SCAN+rVV10": {"on_each_member's_sign": {"agree": 4, "disagree": 0}, "on_each_pair's_order": {"agree": 6, "disagree": 0}, "mean_difference": -0.0237, "mean_absolute_difference_as_percent_of_the_mean_size": 10.6, "mean_absolute_difference_in_changes_between_members_as_percent_of_their_mean_size": 11.8}, "PBEsol against r²SCAN+rVV10": {"on_each_member's_sign": {"agree": 4, "disagree": 0}, "on_each_pair's_order": {"agree": 6, "disagree": 0}, "mean_difference": -0.0912, "mean_absolute_difference_as_percent_of_the_mean_size": 13.4, "mean_absolute_difference_in_changes_between_members_as_percent_of_their_mean_size": 9.2}, "LDA against r²SCAN+rVV10": {"on_each_member's_sign": {"agree": 4, "disagree": 0}, "on_each_pair's_order": {"agree": 6, "disagree": 0}, "mean_difference": -0.457, "mean_absolute_difference_as_percent_of_the_mean_size": 67.3, "mean_absolute_difference_in_changes_between_members_as_percent_of_their_mean_size": 24.5}, "one-shot HSE06 against r²SCAN+rVV10": {"on_each_member's_sign": {"agree": 4, "disagree": 0}, "on_each_pair's_order": {"agree": 6, "disagree": 0}, "mean_difference": 0.103, "mean_absolute_difference_as_percent_of_the_mean_size": 27.2, "mean_absolute_difference_in_changes_between_members_as_percent_of_their_mean_size": 24.6}, "HSE06 against r²SCAN+rVV10": {"on_each_member's_sign": {"agree": 4, "disagree": 0}, "on_each_pair's_order": {"agree": 6, "disagree": 0}, "mean_difference": 0.095, "mean_absolute_difference_as_percent_of_the_mean_size": 26.4, "mean_absolute_difference_in_changes_between_members_as_percent_of_their_mean_size": 24.0}}}, {"quantity": "the film's energy over the compound's usual crystal, against free H2O at 0 K, in meV per cation", "methods_and_checks": ["Single points, in VASP unless another code is named, on r²SCAN+rVV10 structures that the learned potential PET-MAD searched, at 0 K with static nuclei. One-shot HSE06 is HSE06's energy and levels on r²SCAN+rVV10's orbitals, without self-consistency. r²SCAN+rVV10's adsorption energies of water, with no vibrations, against 10 heats measured on oxides' powders: 39% off on average (our mark is 25%), and 10 are too large in size; the changes between them are 59% off (mark 50%), and 26 of 33 go the right way. This missed our marks. r²SCAN+rVV10's adsorption energies of water and ammonia, with no vibrations, against 6 from thermal desorption off single faces of TiO2 and MgO: 24% off on average (our mark is 25%), and 5 are too large in size; the changes between them are 40% off (mark 50%), and 6 of 6 go the right way. This met our marks. r²SCAN+rVV10's surface energies with water, against 7 measured on powders: 62% off on average (our mark is 25%), and 0 are too large in size; the changes between them are 92% off (mark 50%), and 13 of 17 go the right way. This missed our marks. A search with twice the effort, from another seed, found a lower form, by over 0.02 J/m², in 3 of 34 films with an ending or moved ions that keep their phase. The largest gain was 0.09 J/m², or 8% of their mean surface energy. The records give the forms so found, but a film with no such start may have missed as much."], "members": [{"member": "n = 1", "r²SCAN+rVV10": 228.4, "r²SCAN": 187.8, "PBEsol": 170.7, "LDA": 163.7, "one-shot HSE06": 183.5, "HSE06": 182.3}, {"member": "n = 2", "r²SCAN+rVV10": -48.4, "r²SCAN": -60.2, "PBEsol": -69.1, "LDA": -153.1, "one-shot HSE06": -29.6, "HSE06": -31.0}, {"member": "n = 3", "note": "Some of its molecules are on no cation, and its levels depend on how those are turned, so they aren't compared.", "r²SCAN+rVV10": -169.3, "r²SCAN": -163.5, "PBEsol": -176.6, "LDA": -308.3, "one-shot HSE06": -112.3, "HSE06": -114.6}, {"member": "n = 4", "note": "Some of its molecules are on no cation, and its levels depend on how those are turned, so they aren't compared.", "r²SCAN+rVV10": -298.2, "r²SCAN": -278.0, "PBEsol": -313.1, "LDA": -490.7, "one-shot HSE06": -216.6, "HSE06": -220.4}], "agreement": {"margin": 3.0, "all methods": {"on_each_member's_sign": {"agree": 4, "disagree": 0}, "on_each_pair's_order": {"agree": 6, "disagree": 0}}, "r²SCAN against r²SCAN+rVV10": {"on_each_member's_sign": {"agree": 4, "disagree": 0}, "on_each_pair's_order": {"agree": 6, "disagree": 0}, "mean_difference": -6.6, "mean_absolute_difference_as_percent_of_the_mean_size": 10.5, "mean_absolute_difference_in_changes_between_members_as_percent_of_their_mean_size": 11.8}, "PBEsol against r²SCAN+rVV10": {"on_each_member's_sign": {"agree": 4, "disagree": 0}, "on_each_pair's_order": {"agree": 6, "disagree": 0}, "mean_difference": -25.2, "mean_absolute_difference_as_percent_of_the_mean_size": 13.5, "mean_absolute_difference_in_changes_between_members_as_percent_of_their_mean_size": 9.2}, "LDA against r²SCAN+rVV10": {"on_each_member's_sign": {"agree": 4, "disagree": 0}, "on_each_pair's_order": {"agree": 6, "disagree": 0}, "mean_difference": -125.0, "mean_absolute_difference_as_percent_of_the_mean_size": 67.3, "mean_absolute_difference_in_changes_between_members_as_percent_of_their_mean_size": 24.6}, "one-shot HSE06 against r²SCAN+rVV10": {"on_each_member's_sign": {"agree": 4, "disagree": 0}, "on_each_pair's_order": {"agree": 6, "disagree": 0}, "mean_difference": 28.1, "mean_absolute_difference_as_percent_of_the_mean_size": 27.2, "mean_absolute_difference_in_changes_between_members_as_percent_of_their_mean_size": 24.6}, "HSE06 against r²SCAN+rVV10": {"on_each_member's_sign": {"agree": 4, "disagree": 0}, "on_each_pair's_order": {"agree": 6, "disagree": 0}, "mean_difference": 26.0, "mean_absolute_difference_as_percent_of_the_mean_size": 26.3, "mean_absolute_difference_in_changes_between_members_as_percent_of_their_mean_size": 24.0}}}, {"quantity": "the film's gap, in eV", "methods_and_checks": ["Single points, in VASP unless another code is named, on r²SCAN+rVV10 structures that the learned potential PET-MAD searched, at 0 K with static nuclei. One-shot HSE06 is HSE06's energy and levels on r²SCAN+rVV10's orbitals, without self-consistency. The crystals' ionisation energies in HSE06, one-shot or self-consistent, against 9 from photoemission on oxides and GaN: 7% off on average (our mark is 10%), and 3 are too large in size; the changes between them are 71% off (mark 50%), and 24 of 27 go the right way. This missed our marks. A search with twice the effort, from another seed, found a lower form, by over 0.02 J/m², in 3 of 34 films with an ending or moved ions that keep their phase. The largest gain was 0.09 J/m², or 8% of their mean surface energy. The records give the forms so found, but a film with no such start may have missed as much. With hydrogen on the faces, the levels depend on which of several nearly tied arrangements is lowest. In 33 of our first 94 watered films with several forms, those within 0.1 eV of each other differed by over 0.5 eV in the vacuum's step, and by up to 1.9 eV, or 30% of an ionisation energy. One-shot gaps are wider than self-consistent ones by 10% in TiO2, 32% in CeO2, and within 5% of them in our other compounds that had both."], "members": [{"member": "n = 1", "r²SCAN+rVV10": 4.74, "one-shot HSE06": 5.97, "HSE06": 5.87}, {"member": "n = 2", "r²SCAN+rVV10": 4.7, "one-shot HSE06": 5.91, "HSE06": 5.82}, {"member": "n = 3", "note": "Some of its molecules are on no cation, and its levels depend on how those are turned, so they aren't compared."}, {"member": "n = 4", "note": "Some of its molecules are on no cation, and its levels depend on how those are turned, so they aren't compared."}], "agreement": {"margin": 0.05, "all methods": {"on_each_member's_sign": {"agree": 2, "disagree": 0}, "on_each_pair's_order": {"agree": 0, "disagree": 0, "too_close_to_tell": 1}}, "one-shot HSE06 against r²SCAN+rVV10": {"on_each_member's_sign": {"agree": 2, "disagree": 0}, "on_each_pair's_order": {"agree": 0, "disagree": 0, "too_close_to_tell": 1}, "mean_difference": 1.22, "mean_absolute_difference_as_percent_of_the_mean_size": 25.8, "mean_absolute_difference_in_changes_between_members_as_percent_of_their_mean_size": null}, "HSE06 against r²SCAN+rVV10": {"on_each_member's_sign": {"agree": 2, "disagree": 0}, "on_each_pair's_order": {"agree": 0, "disagree": 0, "too_close_to_tell": 1}, "mean_difference": 1.12, "mean_absolute_difference_as_percent_of_the_mean_size": 23.8, "mean_absolute_difference_in_changes_between_members_as_percent_of_their_mean_size": null}}}, {"quantity": "the crystal's ionisation energy through the film's faces, as their mean, in eV", "methods_and_checks": ["Single points, in VASP unless another code is named, on r²SCAN+rVV10 structures that the learned potential PET-MAD searched, at 0 K with static nuclei. One-shot HSE06 is HSE06's energy and levels on r²SCAN+rVV10's orbitals, without self-consistency. The crystals' ionisation energies in HSE06, one-shot or self-consistent, against 9 from photoemission on oxides and GaN: 7% off on average (our mark is 10%), and 3 are too large in size; the changes between them are 71% off (mark 50%), and 24 of 27 go the right way. This missed our marks. A search with twice the effort, from another seed, found a lower form, by over 0.02 J/m², in 3 of 34 films with an ending or moved ions that keep their phase. The largest gain was 0.09 J/m², or 8% of their mean surface energy. The records give the forms so found, but a film with no such start may have missed as much. With hydrogen on the faces, the levels depend on which of several nearly tied arrangements is lowest. In 33 of our first 94 watered films with several forms, those within 0.1 eV of each other differed by over 0.5 eV in the vacuum's step, and by up to 1.9 eV, or 30% of an ionisation energy. One-shot gaps are wider than self-consistent ones by 10% in TiO2, 32% in CeO2, and within 5% of them in our other compounds that had both."], "members": [{"member": "n = 1", "r²SCAN+rVV10": 6.97, "one-shot HSE06": 7.7, "HSE06": 7.7}, {"member": "n = 2", "r²SCAN+rVV10": 5.96, "one-shot HSE06": 6.69, "HSE06": 6.69}, {"member": "n = 3", "note": "Some of its molecules are on no cation, and its levels depend on how those are turned, so they aren't compared."}, {"member": "n = 4", "note": "Some of its molecules are on no cation, and its levels depend on how those are turned, so they aren't compared."}], "agreement": {"margin": 0.05, "all methods": {"on_each_member's_sign": {"agree": 2, "disagree": 0}, "on_each_pair's_order": {"agree": 1, "disagree": 0}}, "one-shot HSE06 against r²SCAN+rVV10": {"on_each_member's_sign": {"agree": 2, "disagree": 0}, "on_each_pair's_order": {"agree": 1, "disagree": 0}, "mean_difference": 0.73, "mean_absolute_difference_as_percent_of_the_mean_size": 11.3, "mean_absolute_difference_in_changes_between_members_as_percent_of_their_mean_size": 0.0}, "HSE06 against r²SCAN+rVV10": {"on_each_member's_sign": {"agree": 2, "disagree": 0}, "on_each_pair's_order": {"agree": 1, "disagree": 0}, "mean_difference": 0.73, "mean_absolute_difference_as_percent_of_the_mean_size": 11.3, "mean_absolute_difference_in_changes_between_members_as_percent_of_their_mean_size": 0.0}}}, {"quantity": "the energy of the change from the bare film, against free H2O at 0 K, in eV for each (H2O taken up)", "methods_and_checks": ["Single points, in VASP unless another code is named, on r²SCAN+rVV10 structures that the learned potential PET-MAD searched, at 0 K with static nuclei. One-shot HSE06 is HSE06's energy and levels on r²SCAN+rVV10's orbitals, without self-consistency. r²SCAN+rVV10's adsorption energies of water, with no vibrations, against 10 heats measured on oxides' powders: 39% off on average (our mark is 25%), and 10 are too large in size; the changes between them are 59% off (mark 50%), and 26 of 33 go the right way. This missed our marks. r²SCAN+rVV10's adsorption energies of water and ammonia, with no vibrations, against 6 from thermal desorption off single faces of TiO2 and MgO: 24% off on average (our mark is 25%), and 5 are too large in size; the changes between them are 40% off (mark 50%), and 6 of 6 go the right way. This met our marks. r²SCAN+rVV10's surface energies with water, against 7 measured on powders: 62% off on average (our mark is 25%), and 0 are too large in size; the changes between them are 92% off (mark 50%), and 13 of 17 go the right way. This missed our marks. A search with twice the effort, from another seed, found a lower form, by over 0.02 J/m², in 3 of 34 films with an ending or moved ions that keep their phase. The largest gain was 0.09 J/m², or 8% of their mean surface energy. The records give the forms so found, but a film with no such start may have missed as much."], "members": [{"member": "n = 1", "r²SCAN+rVV10": -1.583, "r²SCAN": -1.444, "PBEsol": -1.407, "LDA": -1.867, "one-shot HSE06": -1.255, "HSE06": -1.26}, {"member": "n = 2", "r²SCAN+rVV10": -1.622, "r²SCAN": -1.466, "PBEsol": -1.423, "LDA": -1.884, "one-shot HSE06": -1.267, "HSE06": -1.27}, {"member": "n = 3", "note": "Some of its molecules are on no cation, and its levels depend on how those are turned, so they aren't compared.", "r²SCAN+rVV10": -1.323, "r²SCAN": -1.184, "PBEsol": -1.163, "LDA": -1.566, "one-shot HSE06": -1.01, "HSE06": -1.014}, {"member": "n = 4", "note": "Some of its molecules are on no cation, and its levels depend on how those are turned, so they aren't compared.", "r²SCAN+rVV10": -1.186, "r²SCAN": -1.06, "PBEsol": -1.077, "LDA": -1.449, "one-shot HSE06": -0.914, "HSE06": -0.919}], "agreement": {"margin": 0.03, "all methods": {"on_each_member's_sign": {"agree": 4, "disagree": 0}, "on_each_pair's_order": {"agree": 5, "disagree": 0, "too_close_to_tell": 1}}, "r²SCAN against r²SCAN+rVV10": {"on_each_member's_sign": {"agree": 4, "disagree": 0}, "on_each_pair's_order": {"agree": 5, "disagree": 0, "too_close_to_tell": 1}, "mean_difference": 0.14, "mean_absolute_difference_as_percent_of_the_mean_size": 9.8, "mean_absolute_difference_in_changes_between_members_as_percent_of_their_mean_size": 5.7}, "PBEsol against r²SCAN+rVV10": {"on_each_member's_sign": {"agree": 4, "disagree": 0}, "on_each_pair's_order": {"agree": 5, "disagree": 0, "too_close_to_tell": 1}, "mean_difference": 0.161, "mean_absolute_difference_as_percent_of_the_mean_size": 11.3, "mean_absolute_difference_in_changes_between_members_as_percent_of_their_mean_size": 18.2}, "LDA against r²SCAN+rVV10": {"on_each_member's_sign": {"agree": 4, "disagree": 0}, "on_each_pair's_order": {"agree": 5, "disagree": 0, "too_close_to_tell": 1}, "mean_difference": -0.263, "mean_absolute_difference_as_percent_of_the_mean_size": 18.4, "mean_absolute_difference_in_changes_between_members_as_percent_of_their_mean_size": 7.9}, "one-shot HSE06 against r²SCAN+rVV10": {"on_each_member's_sign": {"agree": 4, "disagree": 0}, "on_each_pair's_order": {"agree": 5, "disagree": 0, "too_close_to_tell": 1}, "mean_difference": 0.317, "mean_absolute_difference_as_percent_of_the_mean_size": 22.2, "mean_absolute_difference_in_changes_between_members_as_percent_of_their_mean_size": 16.8}, "HSE06 against r²SCAN+rVV10": {"on_each_member's_sign": {"agree": 4, "disagree": 0}, "on_each_pair's_order": {"agree": 5, "disagree": 0, "too_close_to_tell": 1}, "mean_difference": 0.313, "mean_absolute_difference_as_percent_of_the_mean_size": 21.9, "mean_absolute_difference_in_changes_between_members_as_percent_of_their_mean_size": 17.2}}}, {"quantity": "the mean surface stress, in N/m", "methods_and_checks": ["Single points, in VASP unless another code is named, on r²SCAN+rVV10 structures that the learned potential PET-MAD searched, at 0 K with static nuclei. One-shot HSE06 is HSE06's energy and levels on r²SCAN+rVV10's orbitals, without self-consistency. It hasn't been checked against measurements. A search with twice the effort, from another seed, found a lower form, by over 0.02 J/m², in 3 of 34 films with an ending or moved ions that keep their phase. The largest gain was 0.09 J/m², or 8% of their mean surface energy. The records give the forms so found, but a film with no such start may have missed as much."], "members": [{"member": "n = 1", "r²SCAN+rVV10": 0.88}, {"member": "n = 2", "r²SCAN+rVV10": -0.82}, {"member": "n = 3", "note": "Some of its molecules are on no cation, and its levels depend on how those are turned, so they aren't compared.", "r²SCAN+rVV10": -1.2}, {"member": "n = 4", "note": "Some of its molecules are on no cation, and its levels depend on how those are turned, so they aren't compared.", "r²SCAN+rVV10": -1.01}]}]}